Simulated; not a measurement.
{"reaction": "TeCl → Te + Cl", "what": "Loss of Cl from tellurium monochloride as a radical, in the gas", "about": "Each species is calculated as one uncharged molecule in vacuum, in its lowest form found, whatever its form in a real solid, liquid or vapour. Molecules are chosen to fill series, and some have never been made.", "series": ["Loss of Cl from MCl as a radical, in the gas", "Loss of X from TeX as a radical, in the gas"], "method": {"program": "The DFT code, in Gaussian basis sets, with all electrons and scalar relativity (X2C).", "structures": "Shapes, conformers and spins were searched with the learned potential OrbMol-v2. The lowest few of each spin were then relaxed in PBE0-D3(BJ), which also gave the harmonic vibrations. That used x2c-TZVPPall on C and H, and the energies' basis on other atoms.", "energies": "Single points on those structures, each with a search for lower electronic states, in x2c-TZVPPall (quadruple zeta from K on) with added diffuse functions, and with no counterpoise correction. Open shells are unrestricted, and so is a singlet where that lowers it. Each species has the spin that is lowest in ωB97M-V, which is the main method. ωB97M(2) is a double hybrid.", "CCSD(T)": "On restricted Hartree–Fock orbitals, in x2c-TZVPPall, plus MP2's change on going to x2c-QZVPPall with added diffuse functions. Hf to Hg instead have cc-pwCVTZ-PP and cc-pwCVQZ-PP, with core potentials. The valence is correlated, with any shells just under it, and the rest is frozen. It isn't extrapolated to a complete basis.", "thermal_terms": "An ideal gas at 1 bar, of rigid rotors with PBE0-D3(BJ)'s unscaled harmonic vibrations. The entropy of modes under about 100 cm⁻¹ is damped by Grimme's formula. Only one conformer counts, so entropies and free energies of floppy molecules are rough. All the methods share these terms, and the spin–orbit shift.", "charges_and_bond_orders": "Intrinsic charges and spin populations come from the DFT code's own form of intrinsic atomic orbitals, and bond orders are Wiberg–Mayer indices in similar orbitals.", "spin_orbit_coupling": "Only degenerate radicals' first-order lowering is counted, from their PBE0 orbitals, or for a free atom from the DFT code's built-in PBE atom."}, "check_against_measurements": "On 36 measured main-group bond enthalpies (nearly all to H, halogens or alkyls, and none of them to Ga or In), ωB97M-V is off by a mean of 10 kJ/mol (3.1%), and passes the marks that were set beforehand. Its changes between like molecules are 18% off, and 40 of the 40 clear ones have the right sign. The other methods' mean errors are PBE0-D3(BJ) 4.7% on 39, r²SCAN-D4 5.4% on 39, ωB97M(2) 3.3%, CCSD(T) 3.3% on 38. Cases that the two ωB97M functionals were probably fitted to don't count for those.", "check_of_the_search": "Of 139 random reactions that were searched again, with 2.5 times the effort and other random starts, 0 of 263 species and 2 of 32 saddles came out over 4 kJ/mol lower. The largest fall in a barrier was 41 kJ/mol (13%). The reaction enthalpies moved by a mean of 0.1 kJ/mol (0.04%). That leaves out 1 whose repeat hadn't ended.", "doubts": ["TeCl has a degenerate ground state, whose spin–orbit lowering (about 22 kJ/mol to first order) is treated only roughly, and may be missed in part or wholly. Every method shares that error.", "Te has a degenerate ground state, whose spin–orbit lowering (about 27 kJ/mol to first order) is treated only roughly, and may be missed in part or wholly. Every method shares that error."], "products_less_reactants": {"enthalpy_at_298_K_kJ_per_mol": {"ωB97M-V": 262.6, "PBE0-D3(BJ)": 269.4, "r²SCAN-D4": 268.9, "ωB97M(2)": 259.3, "CCSD(T)": 249.5}, "agreement": "The 5 values agree on its sign. They span 20 kJ/mol, or 8% of ωB97M-V's.", "its_parts_kJ_per_mol": {"ωB97M-V electronic energy": 270.4, "spin–orbit shift": -8.4, "PBE0-D3(BJ) zero-point energy": -2.4, "heating to 298 K": 3.0}, "PBE0-D3(BJ)_entropy_at_298_K_J_per_mol_K": 95, "ωB97M-V_Gibbs_energy_at_1_bar_kJ_per_mol": {"298 K": 234, "500 K": 215, "700 K": 195}, "D3(BJ)_dispersion's_part_of_PBE0's_value_kJ_per_mol": 3.6}, "the_broken_bond_in_PBE0-D3(BJ)": {"ligand": "Cl", "distances_Å": {"Te–Cl": 2.31}, "bond_order": 1.04, "relaxed_force_constant_N_per_m": 254, "ligand's_intrinsic_charge_e": -0.27, "ligand's_Bader_charge_e": -0.44, "electronic_energy_to_part_the_unrelaxed_fragments_kJ_per_mol": 277, "their_relaxation_afterwards_kJ_per_mol": {"the rest": 0, "the ligand": 0}}, "ceilings_on_the_rate": {"method": "A rough ceiling, as no path was searched: the equilibrium constant, times the rate at which the two products would rejoin if every collision of hard spheres 5 Å across did so, and at most kT/h. A barrier to rejoining, a change of spin or the need to line up makes the real rate lower, perhaps by powers of ten. It's the forward rate alone, in the high-pressure limit, so a small molecule at a reactor's pressure can be far slower, and a surface far faster. The rates aren't checked against measurements, and an error of 10 kJ/mol changes one 8-fold at 300 °C. The methods share their entropies, whose error can be tenfold too, and isn't in the spread.", "200 °C": {"log10_of_the_rate_per_s": {"ωB97M-V": -14.1, "PBE0-D3(BJ)": -14.9, "r²SCAN-D4": -14.8, "ωB97M(2)": -13.8, "CCSD(T)": -12.7}, "spread_across_methods_in_powers_of_ten": 2.2, "in_ωB97M-V": {"set_by": "the products' parting", "ΔH_kJ_per_mol": 264, "log10_of_the_prefactor_of_exp(−ΔH/RT)_per_s": 15.0}}, "300 °C": {"log10_of_the_rate_per_s": {"ωB97M-V": -9.1, "PBE0-D3(BJ)": -9.7, "r²SCAN-D4": -9.7, "ωB97M(2)": -8.8, "CCSD(T)": -7.9}, "spread_across_methods_in_powers_of_ten": 1.8, "in_ωB97M-V": {"set_by": "the products' parting", "ΔH_kJ_per_mol": 265, "log10_of_the_prefactor_of_exp(−ΔH/RT)_per_s": 15.0}}, "400 °C": {"log10_of_the_rate_per_s": {"ωB97M-V": -5.5, "PBE0-D3(BJ)": -6.1, "r²SCAN-D4": -6.0, "ωB97M(2)": -5.3, "CCSD(T)": -4.5}, "spread_across_methods_in_powers_of_ten": 1.5, "in_ωB97M-V": {"set_by": "the products' parting", "ΔH_kJ_per_mol": 265, "log10_of_the_prefactor_of_exp(−ΔH/RT)_per_s": 15.0}}}, "species": [{"species": "TeCl", "name": "tellurium monochloride", "formula": "ClTe", "spin": "doublet", "⟨S²⟩_in_ωB97M-V": 0.753, "starts_relaxed": {"by the learned potential": 8, "by DFT, until clearly higher": 1}, "in_PBE0-D3(BJ)": {"bonds_to_the_centre": [{"ligand": "Cl", "count": 1, "distances_Å": {"Te–Cl": 2.31}, "bond_order": 1.04, "relaxed_force_constant_N_per_m": 254, "ligand's_intrinsic_charge_e": -0.27}], "centre's_charge_e": {"intrinsic": 0.27, "Bader": 0.44}, "centre's_intrinsic_spin_population": 0.92, "dipole_moment_D": 1.35, "highest_filled_level_eV": -6.43, "orbital_gap_eV": 2.1, "zero_point_energy_kJ_per_mol": 2.4, "entropy_at_298_K_J_per_mol_K": 253, "strongest_harmonic_infrared_bands_[cm⁻¹,km/mol]": [[394, 27]], "atoms_Å": "Te 0.000 0.000 0.000; Cl -0.025 -2.109 0.943"}}, {"species": "Te", "name": "tellurium atom", "formula": "Te", "spin": "triplet", "⟨S²⟩_in_ωB97M-V": 2.003, "spins_tried": ["singlet", "triplet"], "electronic_energies_of_other_low_spins_over_this_one_kJ_per_mol": {"broken-symmetry singlet (a mixture of spins, with ⟨S²⟩ = 1.01 in ωB97M-V)": {"ωB97M-V": 29.7, "PBE0-D3(BJ)": 32.4, "r²SCAN-D4": 31.2, "ωB97M(2)": 35.5}}, "in_PBE0-D3(BJ)": {"centre's_intrinsic_spin_population": 2.0, "dipole_moment_D": 0.0, "highest_filled_level_eV": -6.29, "orbital_gap_eV": 2.26, "zero_point_energy_kJ_per_mol": 0.0, "entropy_at_298_K_J_per_mol_K": 183, "atoms_Å": "Te 0.000 0.000 0.000"}}, {"species": "Cl", "name": "chlorine atom", "formula": "Cl", "smiles": "[Cl]", "spin": "doublet", "⟨S²⟩_in_ωB97M-V": 0.752}], "run_times": ["search over shapes, conformers and spins, with the learned potential OrbMol-v2 (2 atoms): 8 s on 4 vCPUs (AMD EPYC).", "PBE0-D3(BJ) relaxations and vibrations, in the DFT code, 3 runs (1 to 2 atoms): 5 to 47 s each on 4 vCPUs (AMD EPYC, Intel Xeon).", "single points in four functionals, with PBE0's charges and bond orders, in the DFT code, 4 runs (1 to 2 atoms): 7 to 40 s each on 4 vCPUs (AMD EPYC, Intel Xeon).", "PBE0 single points without and with spin–orbit coupling, in the DFT code, 3 runs (1 to 2 atoms): 3 to 13 s each on 4 vCPUs (AMD EPYC).", "CCSD(T) in a triple-zeta basis, and MP2 in a quadruple-zeta one, in the DFT code, 3 runs (1 to 2 atoms): 4 to 16 s each on 4 vCPUs (AMD EPYC).", "PBE0-D3(BJ) single points of the two unrelaxed fragments, in the DFT code (1 atoms): 4 s on 4 vCPUs (Intel Xeon)."]}